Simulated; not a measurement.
{"formula": "Cu2HgSnTe4", "space_group": "I-42m", "property": "Bader charges", "method": {"name": "r²SCAN+rVV10, with Bader's analysis of the density", "program": "our DFT code", "known_error": "In our tests on over 100 crystals, our DFT code's and VASP's mean charges of an element differed by 0.01 e in the median, and by about 0.3 e at most, in perchlorates, where our DFT code's match a calculation with all the electrons."}, "notes": ["A Bader charge is not an oxidation state: in a salt it's usually smaller, and in an alloy it also counts how the atoms share the space.", "Our own script averages the atoms' charges, and gives any maximum of the density on a bond between two like atoms of a non-metal or metalloid to those atoms.", "Electrons between the atoms, as in an electride, count as an atom's unless the density has a maximum there.", "The values leave out spin–orbit coupling.", "The remaining notes are on the crystal's structure and ground state.", "r²SCAN+rVV10 puts Cu's and Ag's filled d levels too high, so such a compound's gap is typically 0.6 to 1.1 eV too narrow, and can close."], "structure": {"cell": {"a": 6.222, "c": 12.291}, "sites": [["Cu", "4d", 0, 0.5, 0.25], ["Hg", "2a", 0, 0, 0], ["Sn", "2b", 0, 0, 0.5], ["Te", "8i", 0.2476, 0.2476, 0.3574]], "relaxed_in": "r²SCAN+rVV10", "starting_structure": "a calculated one from the Materials Project"}, "values": {"mean_charges_e": {"Cu": 0.21, "Hg": 0.14, "Sn": 0.76, "Te": -0.33}, "mean_basin_volumes_Å3": {"Cu": 17.2, "Hg": 29.1, "Sn": 26.7, "Te": 37.0}}, "ground_state": {"method": "r²SCAN+rVV10", "program": "our DFT code", "energy_above_hull_meV_per_atom": 2, "magnetic_order": "none"}, "run_times": {"this_property": ["Our DFT code, r²SCAN+rVV10 single point with Bader charges (8 atoms, 392 k-points): 78 s on 4 vCPUs (AMD EPYC)."]}}